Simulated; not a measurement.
{"formula": "Be2SnGeP4", "space_group": "I-4", "property": "point defect", "of": {"defect": "Sb on Ge's site"}, "method": {"name": "HSE06 supercell at one k-point, with the atoms held where r²SCAN left them after a search in PBEsol, and corrected for its size", "program": "VASP 6.6.1, with our DFT code for the band gap and the permittivities, and pydefect 0.10.1 for the correction"}, "notes": ["Charges from +1 to −1 were calculated, in a supercell of 48 atoms whose images lie 9.9 Å apart. There, at one mean-value k-point, away from Γ, VASP relaxed ten defect structures with PBEsol, and then, with r²SCAN, the best at each charge that the defect held. A relaxation stops, often at its first step in the second functional, once it is predicted to gain under 4 meV more in the first or 8 meV in the second, and that gain is counted. One that runs out of steps may have up to 50 meV left. The size correction (after Kumagai and Oba) uses a static permittivity of 11.3 to 11.4 by axis.", "Only the nearest neighbours are listed, so longer bonds may be left out.", "The remaining notes are on the crystal's structure and ground state.", "The gap in r²SCAN is typically 20 to 30% too narrow, by our tests."], "caution": "Some of these results are doubtful; see the notes after them.", "values": {"host_band_gap_eV": 1.63, "stable_charges": [1, 0], "further_charges_may_be_stable": true, "transition_levels": [{"charges": "+1/0", "above_valence_band_eV": null, "below_conduction_band_eV": null}]}, "structure": {"cell": {"a": 5.298, "c": 10.646}, "sites": [["Be", "2a", 0, 0, 0], ["Be", "2c", 0, 0.5, 0.25], ["Sn", "2b", 0, 0, 0.5], ["Ge", "2d", 0, 0.5, 0.75], ["P", "8g", 0.2121, 0.235, 0.1302]], "relaxed_in": "r²SCAN", "starting_structure": "a calculated one from the Open Quantum Materials Database"}, "ground_state": {"method": "r²SCAN", "program": "our DFT code", "energy_above_hull_meV_per_atom": 15, "magnetic_order": "none"}, "notes_on_the_results": {"notes": ["VASP then ran HSE06 on two of the defect's structures and on the perfect cell, with the atoms held. Those are the states that were stable in r²SCAN or might become so, and the hybrid hasn't tested any other charge. The valence-band top is the perfect cell's highest level, moved by r²SCAN's step from its k-point to the true top, and the gap of 1.6 eV is HSE06's by our DFT code. These values leave out spin–orbit coupling, which narrows the ground state's gap by 0.03 eV.", "A carrier is widely spread in the hybrid. In so small a cell its exchange with itself and the size correction then make its level too deep, so that isn't settled.", "As the Fermi level rises through the gap, the defect's charge goes from +1 to 0. (+1/0) isn't settled, and came out 1.28 eV above the valence-band top and 0.35 eV below the conduction-band bottom. No negative state was found to be stable in the gap.", "Counting from the valence-band top, the study from r²SCAN's energies, in the same gap, has (+1/0) at 1.32 eV.", "At a charge of +1, it has 4 P at 2.49 Å, where Ge had 4 P at 2.35 Å. At a charge of 0, with one unpaired electron and 44% of the atoms' spin on one Sb and four P, it has 4 P at 2.52 Å, where Ge had 4 P at 2.35 Å.", "At a charge of 0 a carrier has a wide orbital, which in so small a cell gains up to 0.15 eV too much by exchange with itself, so it may be bound that much less.", "At a charge of −1 the extra electrons spread widely from each of the search's usual starting structures that settled in PBEsol, whose conduction band lies too low. So three distorted starting structures were relaxed again at a k-point where that band lies 0.57 eV higher. None gave a settled structure with those electrons localised in the gap. A DX centre isn't ruled out."], "on_the_method": {"known_error": "Twenty donors' levels were 0.13 eV from measured ones on average, but the eight deeper than 0.1 eV were 0.3 off and the worst 1.2."}}, "run_times": {"this_property": ["Our DFT code, r²SCAN single point (8 atoms, 75 k-points): 8 s on 4 vCPUs (Intel Xeon Platinum 8259CL).", "Our DFT code, HSE06 single point with band energies, 2 runs (8 atoms, 5×5×5 k-mesh): 53 s (bands at 1 k-point) and 65 s (bands at 3 k-points) on 16 vCPUs (Intel Xeon).", "Our DFT code, r²SCAN single point with band energies (8 atoms, 128 k-points, bands at 4 k-points): 6 s on 4 vCPUs (AMD EPYC).", "Our DFT code, r²SCAN DFPT Γ-point phonons, permittivity and Born charges with their ground state (8 atoms, 144 k-points, further k-points of its own for the field's response): 26 s on 16 vCPUs (AMD EPYC).", "pydefect, finite-size charge corrections, 12 runs: 2 to 3 s each on 4 vCPUs, summing to 25 s.", "Its runs, timed or not, include those on the perfect crystal, and the semilocal search for the defect's structures."]}}